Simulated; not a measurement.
{"formula": "HgCdTe2", "space_group": "P-4m2", "property": "band gap's change with temperature", "method": {"name": "the non-adiabatic theory of Allen, Heine and Cardona, with r²SCAN's electrons and harmonic phonons from displaced atoms in a supercell", "program": "VASP 6.6.1, with our DFT code for the Born charges and the electronic permittivity; UPET 0.3.1 for the learned potentials; phonopy 4.13.0 to test the phonons; and our own scripts for the force constants, the longest polar waves and Fröhlich's estimate", "known_error": "In our tests on tetrahedral group IV, III–V and II–VI semiconductors, 12 slopes near 300 K were typically 12% off measurement, mostly too gentle, and 15 zero-point shifts 40% off (most against the values in Miglio et al., arXiv:2011.12765), mostly too large in size, but other crystals may err far more: in LiH the method missed nearly all of the gap's measured fall from 0 to 300 K."}, "notes": ["Each shift, and each change of the cell, is from the static crystal, whose atoms are at rest. A band edge's shift is positive upward in energy. The edges' wave vectors are the ground state's, and a real or warm crystal may order its valleys otherwise. Excitons, spin–orbit coupling and the phonons' anharmonicity are left out.", "The phonons were calculated in one supercell, of 64 atoms and with one wave vector for its electrons, and interpolated to a mesh of 24×24×18, with a correction for longer polar waves.", "The interpolation has the atoms' dipoles but not their quadrupoles, which overstates the piezoelectric coupling to sound, and can steepen the gap's fall by a few hundredths of a meV/K.", "With Te and Hg, spin–orbit coupling can change an edge and its shift.", "The vibrations are calculated without rVV10, in the cell that was relaxed with it.", "The real gap of some compounds of Hg widens with warming. If this is such a crystal, even the slope's sign may be wrong. After our tests, and with our DFT code, this method gave PbTe +0.03 meV/K in all and −0.08 at a fixed lattice, against a measured +0.3 to +0.5 (quoted in arXiv:1809.02643).", "Fröhlich's binding, αħω, is what the field of the polar phonons alone would give a carrier at its band edge, and is only for comparison. Its mass is the square of the mean of √m over directions and over the edge's bands, a polar phonon's energy from the edge.", "The remaining notes are on the crystal's structure and ground state.", "The ground state's two gaps alone don't show whether spin–orbit coupling has inverted the bands.", "With spin–orbit coupling a gap in r²SCAN+rVV10 is usually too narrow, unless the bands are inverted, so it needn't be nearer the real one than the gap without."], "caution": "Some of these results are doubtful; see the notes after them.", "values": {"slope_at_300_K_meV_per_K": null, "zero_point_shift_meV": null, "shift_at_300_K_meV": null, "change_from_0_to_300_K_meV": null, "band_gap_at_300_K_in_r²SCAN+rVV10_eV": null, "by_vibrations_at_a_fixed_lattice": {"slope_at_300_K_meV_per_K": 0.11, "zero_point_shift_meV": -15, "shift_at_300_K_meV": 31}, "valence_edge_at_a_fixed_lattice": {"at": "Γ", "slope_at_300_K_meV_per_K": 0.06, "zero_point_shift_meV": 13, "shift_at_300_K_meV": 14}, "conduction_edge_at_a_fixed_lattice": {"at": "Γ", "slope_at_300_K_meV_per_K": 0.17, "zero_point_shift_meV": -3, "shift_at_300_K_meV": 45}, "frohlich_coupling": {"hole": 0.64, "electron": 0.19}, "frohlich_binding_meV": {"hole": 9, "electron": 3}, "frohlich_mass_m_e": {"hole": 0.34, "electron": 0.031}, "mean_electronic_permittivity": 10.7, "mean_static_permittivity": 16.6, "mean_polar_phonon_meV": 13, "mean_phonon_meV": 12, "rms_displacement_along_one_axis_pm": {"Cd": {"0 K": 5.0, "300 K": 16.4}, "Te": {"0 K": 4.3, "300 K": 14.3}, "Hg": {"0 K": 4.9, "300 K": 19.5}}}, "structure": {"cell": {"a": 4.615, "c": 6.511}, "sites": [["Hg", "1a", 0, 0, 0], ["Cd", "1c", 0.5, 0.5, 0.5], ["Te", "2g", 0, 0.5, 0.2511]], "relaxed_in": "r²SCAN+rVV10", "starting_structure": "an ordered model of a disordered alloy, made by putting other elements into a structure from the Materials Project or the Crystallography Open Database and relaxing it with the learned potential PET-OMat"}, "ground_state": {"method": "r²SCAN+rVV10", "program": "our DFT code", "energy_above_hull_meV_per_atom": 5, "band_gap_eV": 0.3, "band_gap_with_spin_orbit_eV": 0.06, "magnetic_order": "none"}, "notes_on_the_results": {"notes": ["The thermal expansion is left out, since in the learned potential PET-OMAD, which relaxes the structure in place of DFT, some modes change so steeply with strain that the approximation fails by 300 K, as it does near a soft mode or in a very anharmonic crystal.", "Taken at face value it gives a mean linear coefficient of 0.1 × 10⁻⁶/K.", "Without the expansion there are no totals, and the values at a fixed lattice aren't those of a real crystal.", "Halving that mesh moves the shifts at 0 and 300 K by 8 and 2 meV, and the slope by 0.04 meV/K.", "The gap is narrower than any on which the supercell's one wave vector has been tested, so that may screen the vibrations wrongly.", "Hg moves so far that anharmonicity, which is left out, probably matters at 300 K.", "In VASP's runs for the vibrations, the gap between the wave vectors of the ground state's edges is 0.32 eV before any shift.", "The remaining notes are on the crystal's structure and ground state.", "In r²SCAN+rVV10, a gap as narrow as this crystal's is often half the real one, or less."]}, "run_times": {"this_property": ["Our DFT code, r²SCAN single point (4 atoms, 256 k-points): 9 s on 4 vCPUs (AMD EPYC).", "Our DFT code, r²SCAN DFPT permittivity and Born charges with their ground state (4 atoms, 256 k-points, 1,372-point k-mesh for the density and further k-points of its own for the field's response): 79 s on 4 vCPUs (AMD EPYC).", "The learned potential PET-OMAD, relaxation, and quasi-harmonic phonons in supercells (4-atom unit cell): 52 s on 4 vCPUs (AMD EPYC)."]}}